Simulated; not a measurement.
{"formula": "Nb2AlC", "space_group": "P6_3/mmc", "property": "sound speeds, the Debye temperature, and rough estimates of the thermal conductivity", "method": {"name": "Christoffel's equation for sound, starting from the crystal as relaxed in BEEF-vdW", "program": "VASP 6.6.1", "run_in": "BEEF-vdW", "by_quantity": ["Debye temperature, longitudinal speed of sound, transverse speed of sound: BEEF-vdW, from the elastic constants"], "in_general": "The elastic constants, from strained cells in the ground state's own method, give the speeds and the Debye temperature. Cahill's model gives the conductivity of a glass, and Slack's formula a rough one for the crystal, with no scattering calculated and the anharmonicity guessed from Poisson's ratio. In our test on 51 measured crystals, with r²SCAN's elastic constants, Slack's was typically off by a factor of 2.6, either way. The ground state's own program gives the stresses. Our own scripts fit the elastic constants to them, and apply the published formulas."}, "values": {"longitudinal_sound_speed_of_a_polycrystal_in_km/s": 7.21, "shear_sound_speed_of_a_polycrystal_in_km/s": 4.27, "Debye_mean_of_the_sound_speeds_in_km/s": 4.71, "highest_sound_speed_in_any_direction_in_km/s": 7.45, "lowest_sound_speed_in_any_direction_in_km/s": 3.82, "acoustic_impedance_of_a_polycrystal_in_MRayl": 45.9, "Debye_temperature_from_the_elastic_constants_in_K": 573, "least_lattice_thermal_conductivity_at_300_K_by_Cahill's_model_in_W/(m_K)": 1.19, "lattice_thermal_conductivity_at_300_K_by_Slack's_formula_in_W/(m_K)": null}, "structure": {"cell": {"a": 3.115, "c": 13.951}, "sites": [["Nb", "4f", "1/3", "2/3", 0.5894], ["Al", "2c", "1/3", "2/3", 0.25], ["C", "2a", 0, 0, 0]], "relaxed_in": "BEEF-vdW", "starting_structure": "a calculated one from the Materials Project"}, "notes_on_the_results": {"notes": ["Sound, from the elastic constants by VASP's BEEF-vdW: in a polycrystal 7.21 km/s lengthwise and 4.27 in shear, from a bulk modulus of 176 GPa, a shear modulus of 116 GPa and a density of 6.37 g/cm³. Its acoustic impedance is 45.9 MRayl.", "The three waves' speeds in km/s are 7.01, 4.71 and 4.14 along a; 6.83, 4.71 and 4.71 along c. Over all directions they range from 3.82 to 7.45.", "Debye temperature: 573 K, from a mean speed of 4.71 km/s, which is over the single crystal's directions and weights the slowest waves most.", "Cahill's model gives 1.19 W/(m K) at 300 K for the conductivity that its lattice would have as a glass, which is roughly the least that it could have.", "In BEEF-vdW it is a metal, whose electrons carry and scatter heat, so Slack's estimate is left out."]}, "run_times": {"this_calculation": ["The learned potential PET-OMat, finite-difference Hessian to precondition DFT's relaxation, 4 runs (8 atoms): 6 to 7 s each on 4 vCPUs (AMD EPYC), summing to 25 s.", "VASP, BEEF-vdW relaxation in a fixed cell for the elastic constants, 4 runs (8 atoms, 2,420 k-points): from 5.5 min (2 steps) to 22 min (3 steps) on 16 vCPUs, summing to 52 min.", "Together these used 14 vCPU-hours."]}}